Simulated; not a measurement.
{"compound": "Rh(C15H23Si2)(cod)", "formula": "C23H35RhSi2", "g_per_mol": 470.6, "ligands_with_charges_guessed_from_their_bond_lengths": {"C15H23Si2": "C[Si](C)(C)c1cc([Si](C)(C)C)[c-]2ccccc12, bound by 5 C in the start", "cod": "C1CC=CCCC=C1, bound by 4 C in the start"}, "crystal": "This packing is hypothetical. The start is the measured structure of Co(C15H23Si2)(cod) (at 150 K, Hung-Low and Bradley, 2011, doi:10.1021/om200139x; COD 4064487), with its Co replaced by Rh. A real crystal of the compound, if there is one, may pack or join in another way, which would probably make it less volatile. As it's used here, it's in P2_1/c and is made of molecules, with 4 C23H35RhSi2 in a primitive cell.", "method": "Plane-wave PAW DFT in VASP 6.6.1, at 520 eV, without spin–orbit coupling. rev-vdW-DF2 relaxed the crystal, with its cell and in its starting symmetry unless a mode at Γ proved clearly unstable, and the free molecule. r²SCAN-D4, r²SCAN+rVV10 and, in all but the dearest crystals, PBE0-D4 are single points on those structures. The compound is taken to stay this crystal and to evaporate whole: melting, other crystal forms, the loss of a ligand and decomposition weren't calculated, so a value doesn't show that it can be sublimed. Each molecule is in a cube that keeps it over 9 Å from its images, with a dipole correction. The crystal's k-mesh is 2×2×1 for its energies, in a primitive cell of 8.4×13.5×19.7 Å, and repeats over at least 10.5 Å for its relaxation. PBE0's exact exchange is cut off at 7 Å in both phases. No larger or smaller molecule was tried in the vapour. Its vibrations weren't calculated, so it has no vapour pressure, and the crystal's stability is untested.", "known_errors": ["In a check against measurements, rev-vdW-DF2 met our marks for enthalpies and temperatures, but missed our mark for changes between like compounds. They're mostly halides, carbonyls, cyclopentadienyls and β-diketonates, with no amide or alkoxide. Some vibrations, single points and gases' shapes were redone after its first scores.", "On 69 measured crystals the enthalpy's mean error was 13% in rev-vdW-DF2, 13% in r²SCAN-D4, 19% in r²SCAN+rVV10 and 11% in PBE0-D4, with biases of +8%, +3%, +17% and +3%. Part of that is the measurements', as two of one compound differ by 13% on average, in the 39 that have several. In rev-vdW-DF2 the change between 92 like pairs was off by 14 kJ/mol (81% of its mean size), with the right sign in 40 of the 53 changes of 10 kJ/mol or more.", "On 29, the kelvins at which a measured pressure is reached were off by 8%, 12%, 8% and 12%, in that order of methods, and the pressures by a mean 1.0, 1.6, 1.0 and 1.7 powers of ten. For the 16 metal-organics, hypothetical packings included, log10 of the calculated pressure over the measured one averaged +1.2, +1.9, +0.1 and +2.4, and 9 M(acac)3's entropies of sublimation were 12 to 20% too high, which r²SCAN+rVV10's high enthalpies offset.", "Hypothetical packings were off by 24% in 25 enthalpies and 15% in 6 temperatures, in rev-vdW-DF2. The worst temperature, ZrBr4's, was off by -44%.", "A second DFT program, our DFT code, repeated 44 early crystals' static energies on the same structures. It differed by a mean 1.5% in r²SCAN+rVV10, but was always lower in rev-vdW-DF2: by 4 to 7% for compounds with carbon, and by up to 18% for halides.", "In small crystals, 680 eV (six tested) or finer grids (five) moved the static energies by 0.6% at most. Another 3 Å on the least vacuum and the mesh's least repeat (eleven) moved them by up to 0.3%, or 2% in SbI3. A larger cell for the vibrations moved six crystals' entropies by up to 1.6%, and their lowest optical modes by up to 7%, but in 39 whose first cell had forces of over 0.04 eV/Å it moved the entropy by up to 6%, and in 17 of those a low mode by 10 to 58%. ", "For a random 30 early molecules of over 35 atoms, a longer search of the gas's shapes, from another seed, gained at most 0.6 kJ/mol (0.3% of the static energy). "], "spin": {"net_unpaired_electrons": "0", "about": "No other spin of the crystal's own molecule was calculated."}, "sublimation": [{"change": "Rh(C15H23Si2)(cod), crystal → Rh(C15H23Si2)(cod), gas", "static_energy_kJ_per_mol": {"rev-vdW-DF2": 128.2, "r²SCAN-D4": 112.9, "r²SCAN+rVV10": 131.2, "PBE0-D4": 111.9, "range": "19.3 kJ/mol, 16% of their mean size"}, "enthalpy_at_298_K_kJ_per_mol_guessed_as_2RT_less": {"rev-vdW-DF2": 123.3, "r²SCAN-D4": 107.9, "r²SCAN+rVV10": 126.2, "PBE0-D4": 107.0, "range": "19.2 kJ/mol, 17% of their mean size"}}], "parts_of_the_first_static_energy_kJ_per_mol": {"parting_the_rigid_molecules_in_rev-vdW-DF2": 145.8, "their_relaxing_in_the_gas_in_rev-vdW-DF2": -17.6, "the_D4_term_of_r²SCAN-D4": 95.3, "the_D4_term_of_PBE0-D4": 152.8}, "in_rev-vdW-DF2": {"mean_bonds_Å": {"relaxed_crystal": {"Rh–C": 2.211}, "gas": {"Rh–C": 2.221}}, "crystal": {"density_g_per_cm3": 1.409, "short_contacts_between_molecules_Å": {"H···H": 2.1, "C···H": 2.71, "C···C": 3.43}, "space_group": "P2_1/c", "hall_symbol": "-P 2ybc", "cell_Å_and_degrees": [8.362, 13.469, 21.348, 90.0, 112.704, 90.0], "fractional_sites": "Rh 0.5507 0.8514 0.1769; Si 0.8617 0.8319 0.3525; Si 0.7067 0.6845 0.0757; C 0.8450 0.0848 0.1800; C 0.8080 0.0496 0.1128; C 0.8523 0.0211 0.2314; C 0.7795 0.9502 0.0969; C 0.2458 0.9572 0.0727; C 0.2552 0.9194 0.2193; C 0.1720 0.8532 0.0732; C 0.2660 0.8056 0.2265; C 0.7324 0.9306 0.3744; C 0.0996 0.8518 0.4047; C 0.7924 0.7068 0.3716; C 0.9135 0.6423 0.0677; C 0.6041 0.5729 0.0981; C 0.5565 0.7402 0.9930; C 0.3994 0.9789 0.1378; C 0.4068 0.9613 0.2047; C 0.3154 0.7813 0.1142; C 0.3558 0.7587 0.1842; C 0.7821 0.7493 0.2162; C 0.8212 0.9175 0.2171; C 0.7864 0.8813 0.1484; C 0.8234 0.8338 0.2604; C 0.7575 0.7757 0.1472; H 0.8689 0.1640 0.1908; H 0.8034 0.1029 0.0735; H 0.8823 0.0491 0.2828; H 0.7528 0.9241 0.0454; H 0.2938 0.9610 0.0313; H 0.1442 0.0150 0.0618; H 0.2549 0.9522 0.2666; H 0.1317 0.9423 0.1791; H 0.0698 0.8551 0.0939; H 0.1087 0.8258 0.0206; H 0.3417 0.7860 0.2802; H 0.1351 0.7730 0.2137; H 0.7688 0.9340 0.4298; H 0.5928 0.9138 0.3506; H 0.7525 0.0053 0.3577; H 0.1790 0.7924 0.3956; H 0.1272 0.8536 0.4596; H 0.1443 0.9226 0.3913; H 0.6515 0.6962 0.3445; H 0.8223 0.6991 0.4264; H 0.8584 0.6458 0.3568; H 0.9560 0.6945 0.0376; H 0.8961 0.5689 0.0430; H 0.0204 0.6359 0.1179; H 0.6935 0.5390 0.1458; H 0.5741 0.5157 0.0582; H 0.4831 0.5907 0.1048; H 0.4394 0.7708 0.9977; H 0.5154 0.6834 0.9526; H 0.6183 0.8007 0.9757; H 0.4883 0.0356 0.1327; H 0.4988 0.0072 0.2451; H 0.3428 0.7229 0.0840; H 0.4101 0.6845 0.2018; H 0.7705 0.6737 0.2324"}, "gas": {"Rh(C15H23Si2)(cod)": {"search": "The learned potential OrbMol-v2 relaxed 24 shaken starts, with any groups turned, and no other isomer tried. DFT relaxed the shape that it has in the crystal's start, and the potential's lowest. The second ended lower, by 12.0 kJ/mol. One ring was then turned halfway to its next atom and it was relaxed again, which gained under 0.3 kJ/mol, if anything.", "ligand_atoms_at_bonding_distance": "Rh has 9 C", "dipole_D": 0.8, "structure_Å": "Rh -0.297 -0.504 0.368; Si -1.878 1.173 -2.539; Si 1.913 2.109 1.818; C 2.394 -1.387 -2.705; C 3.304 -1.160 -1.650; C 1.145 -0.782 -2.717; C 2.978 -0.325 -0.591; C -0.662 -3.501 0.345; C -2.782 -1.682 1.764; C -0.151 -3.244 1.775; C -1.974 -0.939 2.843; C -2.581 -0.408 -3.285; C -1.289 2.283 -3.942; C -3.218 2.053 -1.552; C 0.585 3.045 2.769; C 2.816 0.924 2.971; C 3.165 3.331 1.120; C -1.290 -2.268 -0.273; C -2.231 -1.419 0.367; C 0.313 -1.803 1.949; C -0.518 -0.768 2.461; C -0.154 1.635 -0.217; C 0.795 0.094 -1.667; C 1.725 0.324 -0.588; C -0.422 0.865 -1.401; C 1.100 1.239 0.370; H 2.680 -2.050 -3.524; H 4.280 -1.651 -1.671; H 0.450 -0.970 -3.538; H 3.690 -0.163 0.221; H 0.193 -3.786 -0.292; H -1.365 -4.358 0.320; H -3.834 -1.358 1.805; H -2.793 -2.766 1.959; H -0.930 -3.478 2.519; H 0.687 -3.925 1.993; H -2.400 0.069 2.980; H -2.063 -1.448 3.825; H -3.412 -0.152 -3.964; H -2.975 -1.096 -2.522; H -1.832 -0.956 -3.877; H -0.898 3.237 -3.553; H -2.108 2.512 -4.644; H -0.480 1.801 -4.514; H -3.531 1.462 -0.676; H -4.107 2.229 -2.177; H -2.871 3.033 -1.188; H 0.109 3.812 2.137; H 1.025 3.560 3.639; H -0.207 2.376 3.139; H 2.145 0.178 3.423; H 3.282 1.494 3.792; H 3.621 0.380 2.453; H 3.937 2.813 0.529; H 3.673 3.888 1.924; H 2.675 4.062 0.457; H -1.292 -2.271 -1.370; H -2.891 -0.834 -0.283; H 1.395 -1.674 2.078; H -0.021 0.054 2.988; H -0.825 2.385 0.201"}}}, "run_times": ["r²SCAN single point on a molecule, to choose its spin, in VASP (61 atoms): 107 s on 16 vCPUs (AMD EPYC).", "rev-vdW-DF2 relaxation of a crystal and its cell in VASP (244 atoms): 2,513 s on 32 vCPUs (AMD EPYC).", "single points on a crystal, up to r²SCAN+rVV10, in VASP (244 atoms): 531 s on 32 vCPUs (AMD EPYC).", "single points on a crystal, up to PBE0, in VASP (244 atoms): 4,371 s on 32 vCPUs (AMD EPYC).", "rev-vdW-DF2 single point on a molecule in its crystal's shape, in VASP (61 atoms): 206 s on 16 vCPUs (AMD EPYC).", "a search of a molecule's shapes, with the learned potential OrbMol-v2 (61 atoms): 247 s on 8 vCPUs (AMD EPYC).", "rev-vdW-DF2 relaxation of a molecule in VASP, 3 runs (61 atoms): 1,252 to 2,545 s each on 16 vCPUs (AMD EPYC).", "single points on a molecule, up to r²SCAN+rVV10, in VASP (61 atoms): 678 s on 16 vCPUs (AMD EPYC).", "single points on a molecule, up to PBE0, in VASP (61 atoms): 383 s on 16 vCPUs (AMD EPYC)."]}